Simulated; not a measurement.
{"formula": "La6Ir3Sn", "space_group": "P2_1/m", "property": "Mössbauer parameters", "of": {"nucleus": "193Ir"}, "method": {"name": "r²SCAN", "program": "dft", "known_error": "These runs use's own PAW data, which differ from the ground state's."}, "notes": ["Spin–orbit coupling is left out, which can move the gradients at and beside Ir and Sn. In our tests it moved some heavy elements' by next to nothing, and Bi's in Bi₂Se₃ by over half.", "Where the asymmetry is near 1, the signs and Vzz's axis say little."], "values": {"sites": {"Ir1": {"isomer_shift_mm_per_s": 3.44, "quadrupole_splitting_mm_per_s": -2.1, "Vzz_1e21_V_per_m2": -13.6, "asymmetry": 0.18, "Vzz_axis": "at 69° to its shortest bond (to La)"}, "Ir2": {"isomer_shift_mm_per_s": 3.75, "quadrupole_splitting_mm_per_s": -1.77, "Vzz_1e21_V_per_m2": -10.3, "asymmetry": 0.88, "Vzz_axis": "at 61° to its shortest bond (to La)"}, "Ir3": {"isomer_shift_mm_per_s": 3.18, "quadrupole_splitting_mm_per_s": -3.55, "Vzz_1e21_V_per_m2": -22.9, "asymmetry": 0.15, "Vzz_axis": "towards a neighbouring La"}}, "mean_isomer_shift_mm_per_s": 3.46}, "structure": {"cell": {"a": 11.89, "b": 4.361, "c": 12.377, "beta": 107.76}, "sites": [["La", "2e", 0.0347, 0.25, 0.3964], ["La", "2e", 0.1046, 0.25, 0.9451], ["La", "2e", 0.3635, 0.25, 0.5397], ["La", "2e", 0.5797, 0.25, 0.9134], ["La", "2e", 0.7136, 0.25, 0.2344], ["La", "2e", 0.7872, 0.25, 0.7386], ["Ir", "2e", 0.0438, 0.25, 0.1654], ["Ir", "2e", 0.3413, 0.25, 0.9154], ["Ir", "2e", 0.8166, 0.25, 0.5018], ["Sn", "2e", 0.4469, 0.25, 0.3023]], "relaxed_in": "r²SCAN", "starting_structure": "a calculated one from the Alexandria database"}, "ground_state": {"method": "r²SCAN", "program": "dft", "energy_above_hull_meV_per_atom": 19, "magnetic_order": "none"}, "notes_on_the_results": {"notes": ["The parameters are for atoms at rest. Velocities are for the γ ray of 73 keV. The splitting has the sign of eQVzz, for the ground level's tabulated quadrupole moment Q of +751 mb (Stone, IAEA, INDC(NDS)-0833, 2021). A site's number counts its element's sites in the structure's order.", "By Löwdin's projections in the DFT code, Ir1's d orbitals hold 8.18 electrons, and dxy + dx²−y² − (dxz + dyz)/2 − dz² is −0.05, with z along the axis of Vzz; Ir2's d orbitals hold 8.14 electrons, and dxy + dx²−y² − (dxz + dyz)/2 − dz² is −0.02, with z along the axis of Vzz; Ir3's d orbitals hold 8.13 electrons, and dxy + dx²−y² − (dxz + dyz)/2 − dz² is 0.00, with z along the axis of Vzz. These counts move charge from anions to cations, so they compare only between sites with like neighbours, and to about 0.03 electron. A positive imbalance makes Vzz more positive, but uneven p orbitals, which aren't counted, often outweigh it.", "The isomer shift is against Ir metal, from the density at the nucleus by a straight line that is fitted to the measured shifts of 7 sites. So few sites make the known error itself unsure, and five of them are complex ions, which we calculated in salts of our own choice."]}, "run_times": {"this_property": ["r²SCAN single point with electric field gradients (20 atoms, 336 k-points): 3.6 min on 16 vCPUs (Intel Xeon).", "r²SCAN single point with electric field gradients on a coarser k-mesh as a check (20 atoms, 144 k-points): 3.9 min on 4 vCPUs (Intel Xeon).", "r²SCAN single point (20 atoms, 144 k-points): 90 s on 16 vCPUs (Intel Xeon).", "Together these used 97 vCPU-minutes."]}}